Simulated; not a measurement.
{"formula": "CuInSeS", "space_group": "I2_12_12_1", "property": "surface energy and band edges", "of": {"face": "(0 1 1)", "terminations": ["Cu, with S at 0.71 Å beneath it as cut", "Se, with In at 0.80 Å beneath it as cut"]}, "method": {"name": "r²SCAN on a slab, with HSE06 for the band edges that are marked so", "program": "dft", "known_error": "In our tests on ten faces, ionisation energies were on average 0.4 eV off in HSE06 and 0.8 in r²SCAN, and up to 1.1 and 1.7 too low (MgO), and seven faces' affinities 0.3 and 0.4 eV off on average, and up to 0.9 and 1.2; the surface energy is untested."}, "notes": ["Those differ slightly, which adds to the error of any difference between the runs, and can by itself fail a check.", "The cut breaks 5.6 Cu–Se (2.45 Å), 2.8 Cu–S (2.29 Å) and 2.8 In–S (2.52 Å) bonds per nm², for the two new faces together.", "The slab's two sides differ, so its energy and stress are their means, and any pair of numbers is in the order of the terminations.", "The slab is bare and stoichiometric. A learned potential (PET-OMat) chose its cut and starting positions, from which r²SCAN relaxed it, with its middle held. A reconstruction may have been missed.", "The remaining notes are on the crystal's structure and ground state.", "r²SCAN puts Cu's and Ag's filled d levels too high, so such a compound's gap is typically 0.6 to 1.1 eV too narrow, and can close."], "caution": "Some of these results are doubtful; see the notes after them.", "structure": {"cell": {"a": 5.654, "b": 5.663, "c": 11.411}, "sites": [["Cu", "4c", 0, 0.25, 0.1399], ["In", "4c", 0, 0.25, 0.6274], ["Se", "4b", 0.25, 0.464, 0], ["S", "4a", 0.2276, 0, 0.25]], "relaxed_in": "r²SCAN", "starting_structure": "a calculated one from the Materials Project", "slab": {"atoms": 32, "thickness_A": 20.3, "surface_cell": {"a": 5.65, "b": 6.97, "gamma": 66.1}}}, "values": {"mean_surface_energy_J_per_m2": 0.46, "ionisation_energy_eV": [5.19, 5.09], "electron_affinity_eV": [4.99, 4.9], "ionisation_energy_hse06_eV": [5.77, 5.65], "electron_affinity_hse06_eV": [4.79, 4.66], "mean_tensile_surface_stress_averaged_over_directions_N_per_m": -0.1, "outer_atoms_move_out_from_slab_middle_A": [{"Cu": -1.01}, {"Se": 0.05}]}, "ground_state": {"method": "r²SCAN", "program": "dft", "energy_above_hull_meV_per_atom": 5, "magnetic_order": "none"}, "notes_on_the_results": {"notes": ["Relaxing moves Cu atoms by up to 1.1 Å, so the values are of a face that has rearranged, and may no longer end as it was cut."]}, "run_times": {"this_property": ["The learned potential PET-OMat, first guess at the structure, which DFT may not use (8 atoms): 7 s on 4 vCPUs (AMD EPYC).", "The learned potential PET-OMat, screening and relaxations of candidate slabs, 3 runs (at most 128 atoms): from 45 s (1 face) to 5.1 min (14 faces) on 16 vCPUs (AMD EPYC), summing to 7.2 min.", "r²SCAN single point, 11 runs: from 35 s (24 atoms, 25 k-points, cell with vacuum) to 2.2 min (40 atoms, 64 k-points, cell with vacuum) on 16 vCPUs (AMD EPYC), summing to 9.3 min.", "r²SCAN single point, 6 runs: from 17 s (8 atoms, 175 k-points) to 50 s (24 atoms, 9 k-points, cell with vacuum) on 4 vCPUs (AMD EPYC), summing to 3.1 min.", "r²SCAN relaxation in a fixed cell, 6 runs (16 k-points, cell with vacuum, 5 steps): from 40 s (24 atoms) to 78 s (40 atoms) on 16 vCPUs (AMD EPYC), summing to 5.0 min.", "r²SCAN single point with band energies, 3 runs (25 k-points, cell with vacuum): from 98 s (32 atoms, bands at 29 k-points) to 1.9 min (40 atoms, bands at 20 k-points) on 16 vCPUs (AMD EPYC), summing to 5.2 min.", "r²SCAN single point with band energies, 2 runs (8 atoms, bands at 1 k-point): 12 s (75 k-points) and 12 s (5×5×5 k-mesh) on 4 vCPUs (AMD EPYC).", "HSE06 single point (8 atoms, 75 k-points): 17 s on 16 vCPUs (AMD EPYC).", "HSE06 single point, 4 runs: from 43 s (8 atoms, 75 k-points) to 14 min (24 atoms, 9 k-points, cell with vacuum) on 16 vCPUs (AMD EPYC), summing to 33 min.", "HSE06 single point with band energies (8 atoms, 75 k-points, bands at 4 k-points): 36 s on 16 vCPUs (AMD EPYC).", "Together these used 17 vCPU-hours.", "These runs were for 3 cuts of its faces together."]}}